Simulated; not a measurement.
{"formula": "Sr3Fe2GaO9", "space_group": "P-3m1", "property": "electric field gradients and quadrupole couplings", "method": {"name": "r²SCAN+U (U = 2.5 eV on Fe)", "program": "dft", "known_error": "In our tests on 74 crystals, none a known magnet or with a U, 83 quadrupole couplings lay typically 10% from the measured ones, but small ones can be far off, and in four salts with nearly degenerate d orbitals Fe's Mössbauer splittings were mostly 1.6 to 3 times too large."}, "notes": ["The gradients are for atoms at rest. Vzz is the tensor's principal value of largest size. A coupling is the size of eQVzz/h, for the isotope's tabulated quadrupole moment Q (Stone, IAEA, INDC(NDS)-0833, 2021). A site's number counts its element's sites in the structure's order.", "The gradients are those of the magnetic state, whose order, uneven filling of the orbitals or slight distortion can give a site a gradient or an asymmetry that the structure's symmetry forbids. Where it makes a site's atoms differ, the largest is given. An NQR line leaves out the hyperfine field of that order, which would split it.", "The remaining notes are on the crystal's structure and ground state.", "r²SCAN+U can choose the wrong magnetic order, or give one to a crystal that really has none."], "caution": "Some of these results are doubtful; see the notes after them.", "values": {"sites": {"Sr1": {"Vzz_1e21_V_per_m2": -0.33, "asymmetry": 0.0, "isotope": "87Sr", "quadrupole_coupling_size_MHz": 2.45, "highest_NQR_line_MHz": 0.408}, "Sr2": {"Vzz_1e21_V_per_m2": 0.26, "asymmetry": 0.0, "isotope": "87Sr", "quadrupole_coupling_size_MHz": 1.9, "highest_NQR_line_MHz": 0.316}, "Fe": {"Vzz_1e21_V_per_m2": 0.31, "asymmetry": 0.0}, "Ga": {"Vzz_1e21_V_per_m2": -0.27, "asymmetry": 0.0, "Vzz_axis": "along c", "isotope": "69Ga", "quadrupole_coupling_size_MHz": 1.11, "highest_NQR_line_MHz": 0.555}, "O1": {"Vzz_1e21_V_per_m2": 14.5, "asymmetry": 0.01, "isotope": "17O", "quadrupole_coupling_size_MHz": 8.98, "highest_NQR_line_MHz": 2.69}, "O2": {"Vzz_1e21_V_per_m2": 12.5, "asymmetry": 0.0, "isotope": "17O", "quadrupole_coupling_size_MHz": 7.74, "highest_NQR_line_MHz": 2.32}}}, "structure": {"cell": {"a": 5.437, "c": 6.669}, "sites": [["Sr", "1a", 0, 0, 0], ["Sr", "2d", "1/3", "2/3", 0.3322], ["Fe", "2d", "1/3", "2/3", 0.8307], ["Ga", "1b", 0, 0, 0.5], ["O", "3e", 0.5, 0, 0], ["O", "6i", 0.1689, 0.8311, 0.6712]], "relaxed_in": "r²SCAN+U (U = 2.5 eV on Fe)", "starting_structure": "a calculated one from the Alexandria database"}, "ground_state": {"method": "r²SCAN+U", "program": "dft", "energy_above_hull_meV_per_atom": 40, "magnetic_order": "ferromagnetic"}, "notes_on_the_results": {"notes": ["At Ga, a coarser mesh of k-points changes the gradient by 9%.", "By Löwdin's projections, Ga's p orbital along the axis of Vzz holds 0.46 electrons, and the two across it 0.45 each on average. These counts move charge from anions to cations, so they compare only between sites with like neighbours, and to about 0.03 electron. In our tests an imbalance of under 0.2 electron followed the gradient poorly.", "At Sr1, Sr2, Fe, O1 and O2, a coarser mesh of k-points may change the gradient by up to a quarter, or by 0.04 × 10²¹ V/m² where it is small.", "The remaining notes are on the crystal's structure and ground state.", "The electrons with a U may settle in several states, and this is the lowest that a search found in this cell.", "The crystal comes out as a metal with its U, which suits insulators: a U favours moments, and an order of charges or orbitals that would open a gap can be missed."]}, "run_times": {"this_property": ["r²SCAN+U single point with electric field gradients, 2 runs (15 atoms, spin-polarised): 21 s (486 k-points) and 40 s (1,152 k-points) on 16 vCPUs (AMD EPYC).", "r²SCAN+U single point (15 atoms, 486 k-points, spin-polarised): 21 s on 16 vCPUs (AMD EPYC).", "Together these used 22 vCPU-minutes."]}}